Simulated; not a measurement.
{"formula": "LaIr2B2C", "space_group": "I4/mmm", "property": "orbital make-up of the electronic states", "method": {"name": "r²SCAN, with Löwdin's projections of the states", "program": "our DFT code", "known_error": "In our tests on 61 crystals, our DFT code and VASP agreed within 0.05 eV on a centre and 1 point on a share nine times in ten, but another choice of orbitals often changes a share by 10 to 60% of itself, and typically moves a centre by 0.1 eV, or by 0.3 for an early metal's d and 0.7 for a metal's p."}, "notes": ["Our DFT code projects the states on free atoms' orbitals, made orthogonal by Löwdin's method, and our own script averages over energy, so counts and shares are approximate.", "A shell's centre is the mean energy of the middle 80% of its filled states, over all its element's atoms, and its marks are the means around their 10% and 90% points. Its count includes its share of the bonds, so a formally empty shell has one too.", "Energies are from the Fermi level, and states are counted down to −12 eV, or −17 for La 5d, B 2p and C 2p. A shell may have gaps between its marks, so its centre is a mean and needn't be a level. Weight in a distant band can pull a mark far out, and the centre too.", "Densities of states are of both spins, and are converged to about 5%, except beside narrow peaks and in dips. Those at the Fermi level are averaged over about 0.1 eV, so beside a steep edge they take in its tail.", "The rest of the states lies in shells that aren't named, such as most elements' outer s, or in no orbital, as between the atoms. Most metals' empty p shells aren't projected on, so their neighbours' counts and shares take in part of that weight.", "The d shell of La is wide enough to take in part of the neighbours' states, so its weight in the filled states and at the Fermi level can be too high.", "The f shell of La is empty in the free atom, so its count is mixed in from other states, and its weight in the filled states and at the Fermi level depends much on the projection.", "These states are calculated without spin–orbit coupling, which would split Ir 5d."], "structure": {"cell": {"a": 3.875, "c": 10.494}, "sites": [["La", "2a", 0, 0, 0], ["Ir", "4d", 0, 0.5, 0.25], ["B", "4e", 0, 0, 0.3554], ["C", "2b", 0, 0, 0.5]], "relaxed_in": "r²SCAN", "starting_structure": "a calculated one from the Materials Project"}, "values": {"filled_shells": {"La 5d": {"electrons_per_atom": 1.9, "centre_eV": -3.33, "lower_mark_eV": -10.4, "upper_mark_eV": -0.6}, "La 4f": {"electrons_per_atom": 0.2, "centre_eV": -1.88, "lower_mark_eV": -5.9, "upper_mark_eV": -0.3}, "Ir 5d": {"electrons_per_atom": 7.9, "centre_eV": -2.85, "lower_mark_eV": -5.9, "upper_mark_eV": -0.7}, "B 2p": {"electrons_per_atom": 2.5, "centre_eV": -4.8, "lower_mark_eV": -9.2, "upper_mark_eV": -1.9}, "C 2p": {"electrons_per_atom": 3.3, "centre_eV": -3.8, "lower_mark_eV": -9.5, "upper_mark_eV": -0.5}}, "states_at_the_fermi_level_per_eV_per_atom": 0.37, "mean_states_per_eV_per_atom_in_ranges_from_the_fermi_level": {"−1.5 to 0 eV": 0.78, "−0.3 to 0 eV": 0.48, "0 to 0.3 eV": 0.31, "0 to 1.5 eV": 0.21}, "shares_at_the_fermi_level_percent": {"Ir 5d": 49, "C 2p": 18, "B 2p": 12, "La 5d": 11, "La 4f": 3, "the rest": 7}, "states_at_the_fermi_level_per_eV_per_atom_of_its_element": {"La 5d": 0.25, "La 4f": 0.066, "Ir 5d": 0.55, "B 2p": 0.14, "C 2p": 0.4}}, "ground_state": {"method": "r²SCAN", "program": "our DFT code", "energy_above_hull_meV_per_atom": 68, "magnetic_order": "none"}, "notes_on_the_results": {"notes": ["Within 1.5 eV of the Fermi level the density of states, per eV and atom and averaged over about 0.1 eV, is highest (1.07) at −0.95 eV. It stays above half of that from −2.08 to −0.23 eV. Within 1.5 eV of the Fermi level it is lowest (0.14) at +0.75 eV."]}, "run_times": {"this_property": ["Our DFT code, r²SCAN single point with density of states (6 atoms, 10×10×10 k-mesh, 18×18×18 k-mesh for the density of states): 8 s on 16 vCPUs (AMD EPYC)."]}}